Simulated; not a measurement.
{"formula": "MgI2·2H2O", "space_group": "C2/m", "property": "relaxed structure and formation energy", "method": {"name": "r²SCAN+rVV10", "program": "dft", "known_error": "On molecular and organic crystals with hydrogen in our tests, none with a Hubbard U, it put 14 formation energies 0.1 eV per atom below their measured enthalpies, and made volumes 5% too small, on average. Its competing phases and elements may have used any of our builds. Put on one zero, their energies agreed within 0.13 meV per atom in nine of ten, but about one magnetic run in fifty ended in another state."}, "notes": ["The values with spin–orbit coupling rest on a further run, with no atom moved. All the others leave it out.", "The hull is built from a list of measured and predicted phases of these elements, in the same method. Most of those were relaxed by a learned potential and then loosely by DFT, which in a few left the potential's cell as it was.", "The formation energy leaves out zero-point energy, which matters with so much hydrogen.", "The formation energy is relative to hcp Mg, O₂ molecules, H₂ molecules and solid I₂.", "Our list of phases has no other structure of this formula, so none was compared.", "The gap in r²SCAN+rVV10 is typically 20 to 30% too narrow, by our tests.", "With spin–orbit coupling a gap in r²SCAN+rVV10 is usually too narrow, so it needn't be nearer the real one than the gap without."], "values": {"formation_energy_eV_per_atom": -1.179, "energy_above_hull_meV_per_atom": 0, "cohesive_energy_eV_per_atom": 3.38, "band_gap_eV": 4.42, "gap_is_direct": false, "least_direct_gap_eV": 4.48, "density_g_per_cm3": 3.36, "volume_Å3_per_atom": 17.24, "magnetic_order": "none", "formation_energy_with_spin_orbit_eV_per_atom": -1.173, "band_gap_with_spin_orbit_eV": 4.26, "least_direct_gap_with_spin_orbit_eV": 4.26, "dimensions_of_bonding": 1, "is_polar": false, "nearest_neighbours_Å": {"O–H": 0.97, "Mg–O": 2.01, "H–I": 2.57}, "neighbours": {"Mg": "2 O at 2.01 Å (180° apart) and 4 I (2 at 2.90 and 2 at 3.00 Å) [MgO₂I₄ octahedron]", "O": "2 H at 0.97 Å (107° apart) and 1 Mg at 2.01 Å", "H": "1 O at 0.97 Å, facing 1 I at 2.57 Å (O–H···I 167°)", "I": "2 H at 2.57 Å (bonded to other atoms) and 2 Mg at 2.90 and 3.00 Å (Mg–I–Mg 90°)"}, "lowest_mixture_of_other_formulas": [{"formula": "MgI2·4H2O", "space_group": "P2_1/c", "share_of_atoms": 0.556, "formation_energy_eV_per_atom": -1.169, "structure_is_by_analogy": true}, {"formula": "MgI2·H2O", "space_group": "Pnma", "share_of_atoms": 0.444, "formation_energy_eV_per_atom": -1.192, "structure_is_by_analogy": true}], "energy_above_that_mixture_meV_per_atom": 0}, "structure": {"cell": {"a": 8.305, "b": 9.062, "c": 4.188, "beta": 100.15}, "sites": [["Mg", "2a", 0, 0, 0], ["O", "4g", 0, 0.2216, 0], ["H", "8j", 0.075, 0.2857, 0.1424], ["I", "4i", 0.2539, 0, 0.5719]], "relaxed_in": "r²SCAN+rVV10", "before_relaxation": {"source": "a calculated one, made by putting other elements into a structure from the Materials Project or the Crystallography Open Database and relaxing it with the learned potential PET-OMat", "space_group": "C2/m", "cell": {"a": 8.695, "b": 9.244, "c": 4.304, "beta": 104.99}, "sites": [["Mg", "2a", 0, 0, 0], ["O", "4g", 0, 0.2209, 0], ["H", "8j", 0.0801, 0.2851, 0.1378], ["I", "4i", 0.2442, 0, 0.6131]]}}, "notes_on_the_results": {"notes": ["DFT reaches this structure both by itself and after a learned potential has taken the relaxation's first steps. No distortion of lower symmetry was looked for, except any that an order of spins or orbitals brings, so the crystal may be unstable against one.", "Through its 2 O and 4 I, Mg shares edges with 2 Mg.", "The strongest bonds, judged by their lengths, form chains, and the shortest contact between those is H–I at 2.57 Å. Between atoms other than H it is O–I at 3.53 Å.", "No moments survive from a start with parallel spins.", "The band gap is indirect, from the zone-boundary point k = (0, 1, 0) to Γ. The least direct gap lies at Γ. Here k is in the reciprocal axes of the conventional cell."]}, "run_times": {"relaxation_and_ground_state": ["r²SCAN+rVV10 single point, 3 runs (9 atoms): from 4 s (45 k-points) to 8 s (75 k-points, spin-polarised) on 4 vCPUs, summing to 20 s.", "r²SCAN+rVV10 relaxation, 4 runs (9 atoms): from 6 s (45 k-points, 6 steps) to 20 s (256 k-points, 2 steps) on 4 vCPUs, summing to 48 s.", "r²SCAN+rVV10 single point with band energies, 2 runs (9 atoms, 75 k-points): 4 s (bands at 11 k-points) and 9 s (bands at 129 k-points) on 4 vCPUs.", "r²SCAN+rVV10+SOC single point with band energies, 2 runs (9 atoms, 45 k-points): 12 s (bands at 9 k-points) and 15 s (with a search for the band edges over many further k-points) on 4 vCPUs (Intel Xeon).", "Together these used 7.2 vCPU-minutes."]}}